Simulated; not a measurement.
{"formula": "SrFe2As2", "space_group": "I4/mmm", "property": "a calculation that gave no result", "of": "relaxed structure and ground state", "method": {"name": "r²SCAN-L", "program": "VASP 6.6.1", "in_general": "The crystal is relaxed with density functional theory in VASP, a plane-wave PAW code, using r²SCAN-L, a meta-GGA functional that takes the density's Laplacian in place of the orbitals' kinetic energy, with spin. DFT starts from a learned potential's guess (PET-MAD or PET-OMat) where that lies near the starting structure, and from the starting structure too where the guess goes far. A few collinear magnetic orders are tried wherever a moment survives, and the relaxation keeps the starting symmetry unless such an order lowers it. All this is at 0 K, for perfectly ordered crystals, without zero-point energy, spin–orbit coupling, a Hubbard U or long-range dispersion forces. VASP gives the energies, forces and stresses, and our own optimiser moves the atoms and the cell, with the stress corrected for the finite cutoff. With moments it converges badly in VASP at these settings. In our tests on 16 small magnets a tenth of its runs failed, and only four crystals had a result after four or more hours on 16 CPUs. Four elements that it doesn't take here converged in it to energies that seem too low by over 0.1 eV per atom, and a compound could do the same."}, "notes": ["Its times may leave out other runs that it had begun."], "structure": {"relaxed_in": null, "starting_structure": "a measured one from the Crystallography Open Database", "before_relaxation": {"space_group": "I4/mmm", "cell": {"a": 3.924, "c": 12.364}, "sites": [["Sr", "2a", 0, 0, 0], ["Fe", "4d", 0, 0.5, 0.25], ["As", "4e", 0, 0, 0.36]]}}, "notes_on_the_results": {"notes": ["The electrons did not reach self-consistency."]}, "run_times": {"this_calculation": ["VASP, r²SCAN-L single point (5 atoms, 75 k-points, spin-polarised, light settings): 5.4 min on 4 vCPUs (AMD EPYC).", "The learned potential PET-OMat, finite-difference Hessian to precondition DFT's relaxation (5 atoms): 12 s on 4 vCPUs (AMD EPYC).", "VASP, r²SCAN-L relaxation, with its SCF unconverged, 2 runs (5 atoms, 243 k-points, spin-polarised): 30 to 35 min each on 16 vCPUs (AMD EPYC).", "VASP, check of an input that wasn't run, unfinished: 2 s on 16 vCPUs (AMD EPYC).", "Together these used 18 vCPU-hours."]}}